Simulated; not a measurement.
{"formula": "Ni12ZnSn3", "space_group": "P4/mmm", "property": "magnetocrystalline anisotropy and orbital moments", "method": {"name": "r²SCAN with spin–orbit coupling, in the projected form, by second variation, summed by tetrahedra, without the spins' canting", "program": "dft", "known_error": "On 20 ferromagnetic metals in our tests, given their measured structures and orders, it had the measured easy direction for 16 and the anisotropy constant within a factor of two for 10, but another order can reverse its sign. r²SCAN has no unique form for spins that can tilt. On 60 random magnets with small cells, in the DFT code but with smearing, older PAW data and coarser k-meshes, the spin–orbit part in its multicollinear form, which we trust less, differed from the projected form's by a median of 21%, and had the other sign for 6."}, "notes": ["These values belong to the calculated collinear order, which may well not be the real one, and another order would have others.", "The anisotropy is for 0 K, and includes the dipolar energy. We haven't tested the orbital moments against measurements.", "An element's sites are numbered as they come in the structure.", "The remaining notes are on the crystal's structure and ground state.", "r²SCAN can give a metal moments that are too large, or that the real one lacks, and can choose the wrong order."], "caution": "Some of these results are doubtful; see the notes after them.", "structure": {"cell": {"a": 3.668, "c": 14.48}, "sites": [["Ni", "1a", 0, 0, 0], ["Ni", "1b", 0, 0, 0.5], ["Ni", "2g", 0, 0, 0.2455], ["Ni", "4i", 0, 0.5, 0.1149], ["Ni", "4i", 0, 0.5, 0.3716], ["Zn", "1c", 0.5, 0.5, 0], ["Sn", "1d", 0.5, 0.5, 0.5], ["Sn", "2h", 0.5, 0.5, 0.2423]], "relaxed_in": "r²SCAN", "starting_structure": "a calculated one, made by putting other elements into a structure from the Materials Project or the Crystallography Open Database and relaxing it with the learned potential PET-OMat"}, "values": {"anisotropy_constant_MJ_per_m3": -0.0004, "anisotropy_energy_meV_per_magnetic_atom": -0.0001, "easy_plane_at_right_angles_to": "c", "direction_is_clear_of_the_k_point_error": false, "spin_magnetisation_T": 0.14, "orbital_moments_μB": {"spins along c": {"Ni1": 0.045, "Ni2": 0.001, "Ni3": 0.005, "Ni4": 0.024, "Ni5": 0.01, "Sn2": 0.002}, "spins along a": {"Ni1": 0.044, "Ni2": 0.004, "Ni3": 0.01, "Ni4": 0.023, "Ni5": 0.005, "Sn2": 0.001}}}, "ground_state": {"method": "r²SCAN", "program": "dft", "energy_above_hull_meV_per_atom": 16, "magnetic_order": "ferromagnetic", "kind_of_order_is_decided_in_this_method": false}, "notes_on_the_results": {"notes": ["Spin–orbit coupling is added to the collinear state by second variation. In r²SCAN the spin moments within atomic spheres are Ni1 0.61, Ni2 0.05, Ni3 0.12, Ni4 0.37, Ni5 0.09 μB.", "The spins come out lying in the plane at right angles to c. Along c they cost 0.0001 meV per magnetic atom more, so K = 0.000 MJ/m³, to within about 0.048 from the k-points and how they are summed. K is too near its error, so which direction is easier isn't settled.", "In meV per magnetic atom, the energy along a less that along c is made of +0.0017 from spin–orbit coupling in second variation with smearing, −0.0008 from removing the smearing and −0.0010 from the dipolar fields between the atoms (without a sample's shape). Half the change in each element's spin–orbit energy is Ni −0.0031, Zn −0.0008, Sn +0.0053. That splits what two elements cause together equally between them, and would add up to the first part if second order were exact.", "Orbital moments are means over a site's atoms, projected on orthogonalised (Löwdin) atomic orbitals, in second variation, and positive where parallel to the atom's spin.", "The anisotropy field 2|K|/M would be 0.0074 T, but no field, magnetic hardness or energy product is given as a value, since K's sign isn't settled.", "The elements' parts nearly cancel, so second variation may be far off a self-consistent result.", "The dipolar part is summed over the spin density of the run without spin–orbit coupling. It leaves out each atom's field on itself, taking an atom to be all the points that lie nearest to it. With touching spheres as the atoms, it would be −0.0009 meV per magnetic atom, in place of −0.0010.", "In its projected form, r²SCAN sees the spin density only along the direction that is being tested, so a tilt of the spins away from that direction has no exchange field. Symmetry lets the spins cant when they lie along some of these directions. The projected form leaves out the energy of that canting, which can exceed the whole anisotropy, and reverse its sign.", "The finest k-mesh has 1,600 points. The directions' energies are summed on it by tetrahedra, which have no smearing but converge more slowly with the k-mesh. The density, the spin and orbital moments and the elements' shares have a Gaussian smearing of 0.1 eV. The PAW data and the cutoff, of 528 eV, are the defaults of the DFT code.", "The remaining notes are on the crystal's structure and ground state.", "The magnetic order is undecided, since the lowest states are too close to rank with confidence."]}, "run_times": {"this_property": ["r²SCAN single point (16 atoms, 200 k-points, spin-polarised): 23 s on 8 vCPUs (Intel Xeon).", "NumPy and SciPy, dipolar sum over the spin density: 6 s on 8 vCPUs (Intel Xeon).", "r²SCAN single point with force-theorem magnetic anisotropy, continued from the converged state (16 atoms, 200 k-points, 1,600-point k-mesh for the non-self-consistent bands, spin-polarised): 3.9 min on 8 vCPUs (Intel Xeon).", "Together these used 35 vCPU-minutes."]}}